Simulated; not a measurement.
{"formula": "SrCa3S4", "space_group": "Cmmm", "property": "electronic permittivity and Born charges", "method": {"name": "HSE06 perturbation theory, with the ions held, on the structure from r²SCAN", "program": "dft", "known_error": "In our tests of HSE06 on 19 crystals without moments, the electronic permittivity was typically 2% from the measured one, and at worst 35% too low."}, "notes": ["The indices and the reflectance, at normal incidence, hold well below the gap and above the vibrations, and the polarisability is by Clausius and Mossotti's relation. A single permittivity is a mean over directions, and the single index and the reflectance follow from the mean electronic permittivity. The principal indices are listed lowest first, and the birefringence is their spread.", "Tensors have x along a and y in the plane of a and b, and a Born tensor is that of the atom at its site's listed position, with a row for each direction of the field. An element's sites are numbered in the structure's order.", "The structure's stability wasn't tested in HSE06.", "The remaining notes are on the crystal's structure and ground state.", "The gap in r²SCAN is typically 20 to 30% too narrow, by our tests."], "structure": {"cell": {"a": 8.187, "b": 11.575, "c": 4.09}, "sites": [["Sr", "2a", 0, 0, 0], ["Ca", "2b", 0.5, 0, 0], ["Ca", "4f", 0.25, 0.25, 0.5], ["S", "4h", 0.259, 0, 0.5], ["S", "4i", 0, 0.2545, 0]], "relaxed_in": "r²SCAN", "starting_structure": "a calculated one from the Alexandria database"}, "values": {"electronic_permittivity": 4.39, "refractive_index": 2.09, "principal_refractive_indices": [2.094, 2.095, 2.095], "birefringence": 0.001, "reflectance_below_the_gap": 0.125, "electronic_polarisability_Å3_per_formula_unit": 24.5, "electronic_permittivity_tensor": [[4.39, 0, 0], [0, 4.39, 0], [0, 0, 4.39]], "born_charges_e": [{"site": "Sr", "mean": 2.35, "tensor": [[2.4, 0, 0], [0, 2.34, 0], [0, 0, 2.31]]}, {"site": "Ca1", "mean": 2.29, "tensor": [[2.25, 0, 0], [0, 2.28, 0], [0, 0, 2.34]]}, {"site": "Ca2", "mean": 2.33, "tensor": [[2.33, -0.06, 0], [-0.06, 2.34, 0], [0, 0, 2.33]]}, {"site": "S1", "mean": -2.32, "tensor": [[-2.31, 0, 0], [0, -2.34, 0], [0, 0, -2.31]]}, {"site": "S2", "mean": -2.33, "tensor": [[-2.34, 0, 0], [0, -2.3, 0], [0, 0, -2.34]]}]}, "ground_state": {"method": "r²SCAN", "program": "dft", "energy_above_hull_meV_per_atom": 15, "magnetic_order": "none"}, "run_times": {"this_property": ["HSE06 single point (8 atoms, 32 k-points): 9 s on 16 vCPUs (Intel Xeon).", "HSE06 DFPT permittivity and Born charges with their ground state (8 atoms, 32 k-points, 128-point k-mesh for the field's response in a reduced basis, 384-point k-mesh for the sum of the electric susceptibility, 12-point k-mesh for the exact exchange in that response): 23 min on 16 vCPUs (Intel Xeon).", "Together these used 6.1 vCPU-hours."]}}